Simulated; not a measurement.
{"formula": "YSc2In3Se6", "space_group": "C2/m", "property": "point defect", "of": {"defect": "In vacancy", "site": ["In", "4h", 0, 0.1625, 0.5]}, "method": {"name": "DD-RSH-CAM supercell at one k-point, with the atoms held where r²SCAN+rVV10 left them after a search in PBEsol, and corrected for its size", "program": "VASP 6.6.1, with our DFT code for the band gap and the permittivities, and pydefect 0.10.1 for the correction"}, "notes": ["Charges from +1 to −1 were calculated, in a supercell of 48 atoms whose images lie 11.2 Å apart. There, at one mean-value k-point, away from Γ, VASP relaxed seven defect structures with PBEsol, and then, with r²SCAN+rVV10, the best at each charge that the defect held. A relaxation stops, often at its first step in the second functional, once it is predicted to gain under 4 meV more in the first or 8 meV in the second, and that gain is counted. One that runs out of steps may have up to 50 meV left. The size correction (after Kumagai and Oba) uses a static permittivity of 30 to 54 by axis. Of two sites it is on the one that is lowest at a charge of −1, by 0.02 eV in PBEsol. Its other charges were started only there, and on another site its levels may differ.", "A shallow level's depth isn't the hybrid's own, since the model takes its mass and permittivity from the study in r²SCAN."], "caution": "Some of these results are doubtful; see the notes after them.", "structure": {"cell": {"a": 6.879, "b": 11.895, "c": 7.959, "beta": 106.67}, "sites": [["Y", "2a", 0, 0, 0], ["Sc", "4g", 0, 0.3332, 0], ["In", "2d", 0, 0.5, 0.5], ["In", "4h", 0, 0.1625, 0.5], ["Se", "4i", 0.2799, 0, 0.7994], ["Se", "8j", 0.2414, 0.1733, 0.2053]], "relaxed_in": "r²SCAN+rVV10", "starting_structure": "a calculated one from the Alexandria database"}, "values": {"host_band_gap_eV": 0.76, "stable_charges": [0, -1], "transition_levels": [{"charges": "0/-1", "above_valence_band_eV": 0.0, "below_conduction_band_eV": 0.76, "kind": "shallow acceptor"}]}, "ground_state": {"method": "r²SCAN+rVV10", "program": "our DFT code", "energy_above_hull_meV_per_atom": 40, "magnetic_order": "none"}, "notes_on_the_results": {"notes": ["VASP then ran DD-RSH-CAM on two of the defect's structures and on the perfect cell, with the atoms held. Those are the states that were stable in r²SCAN or might become so, and the hybrid hasn't tested any other charge. The valence-band top is the perfect cell's highest level, moved by r²SCAN's step from its k-point to the true top, and the gap of 0.8 eV is DD-RSH-CAM's by our DFT code. DD-RSH-CAM's share of exact exchange falls from 100% at short range to 10% at long range, which is the inverse of the crystal's electronic permittivity, and is half way between at 0.4 Å.", "As the Fermi level rises through the gap, the defect's charge goes from 0 to −1. (0/−1) is shallow: no deeper state of its hole was found, and a hydrogen-like model with a calculated band mass of 0.22 free-electron masses binds it by under 0.01 eV. No positive state was found to be stable in the gap.", "Counting from the valence-band top, the study from r²SCAN+rVV10's energies, in HSE06's gap of 0.7 eV, has (0/−1) shallow, under 0.01 eV from the valence-band top by a hydrogen-like model.", "At a charge of −1, its 6 nearest Se (at first 3.18 to 3.24 Å away) move by under 0.05 Å on average, and its nearest In (at first 3.87 Å away) moves about 0.1 Å inwards.", "In DD-RSH-CAM some of the charge is in a band at a charge of 0, so that state is left out.", "These further numbers aren't settled. A state at a charge of 0 isn't counted, since some of the charge is in a band. If it is counted, then by DD-RSH-CAM's own states, at 0 and −1, (0/−1) lies 0.54 eV inside the valence band. The energy of so spread a hole depends on the cell. At its one k-point, the perfect crystal's highest filled level lies 0.74 eV below the valence-band top, and the hole gains up to 0.17 eV by exchange with itself.", "The remaining notes are on the crystal's structure and ground state.", "In r²SCAN+rVV10, a gap as narrow as this crystal's is often half the real one, or less."], "on_the_method": {"known_error": "This sort of defect wasn't checked systematically, but donors' levels deeper than 0.1 eV were 0.4 eV from measured ones on average, and anion vacancies' 0.2 eV."}}, "run_times": {"this_property": ["Our DFT code, r²SCAN DFPT permittivity and Born charges with their ground state (12 atoms, 84 k-points, 525-point k-mesh for the density and further k-points of its own for the field's response): 4.2 min on 16 vCPUs (AMD EPYC).", "Our DFT code, RPA@r²SCAN dielectric matrix at one q-point with its ground state (12 atoms, 3 k-points, 1,301 empty bands, 150 eV screening cutoff): 33 s on 16 vCPUs (AMD EPYC).", "Our DFT code, DD-RSH-CAM single point (12 atoms, 48 k-points): 2.4 min on 16 vCPUs (Intel Xeon).", "Our DFT code, DD-RSH-CAM's screened stand-in single point with band energies (12 atoms, 48 k-points, bands at 4 k-points): 5.5 min on 16 vCPUs (Intel Xeon).", "Our DFT code, r²SCAN single point (12 atoms, 30 k-points): 13 s on 4 vCPUs (AMD EPYC).", "Our DFT code, r²SCAN single point (12 atoms, 160 k-points): 11 s on 16 vCPUs (AMD EPYC).", "Our DFT code, r²SCAN single point with band energies, 2 runs (12 atoms, 84 k-points): 10 s (bands at 36 k-points) and 17 s (bands at 135 k-points) on 16 vCPUs (AMD EPYC).", "Our DFT code, HSE06 single point with band energies (12 atoms, 48 k-points, bands at 4 k-points): 3.6 min on 16 vCPUs (AMD EPYC).", "Our DFT code, r²SCAN single point with band energies (12 atoms, 63 k-points, bands at 4 k-points): 14 s on 4 vCPUs (AMD EPYC).", "Our DFT code, r²SCAN DFPT Γ-point phonons, permittivity and Born charges with their ground state (12 atoms, 84 k-points, 525-point k-mesh for the density and further k-points of its own for the field's response): 5.2 min on 16 vCPUs (AMD EPYC).", "pydefect, finite-size charge corrections, 7 runs: 2 s each on 4 vCPUs, summing to 14 s.", "Its runs, timed or not, include those on the perfect crystal, and the semilocal search for the defect's structures."]}}